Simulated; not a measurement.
{"title": "H₂O breaking the Ge–Ge dimer bond of (*Ge)₂(*GeH)Ge(OH), with NH₃ as the proton's relay, on Ge(100)-(2×1), with one H on each dimer atom", "sort": "cleavage of a dimer bond", "process": "chemical etching, by neutral molecules or atoms in a vacuum, with no ions, light or solvent", "equation": "(*Ge)₂(*GeH)Ge(OH) + H₂O(g) + NH₃(g) → (*Ge)₂Ge(OH)₂ + *GeH₂ + NH₃(g)", "notation": "A star marks an atom that is bound to the rest of the solid, a dot a dangling bond, and (g) one molecule or atom in the gas.", "surface": "Ge(100)-(2×1), with one H on each dimer atom. On the reacting Ge atom, OH took the place of H.", "molecules": ["H₂O, water", "NH₃, ammonia"], "series": [{"series": "A molecule breaks one of a surface atom's bonds (the etchant: H₂O; the surface: Ge(100)-(2×1), with one H on each dimer atom; the site: 1; the bond: to *GeH (a dimer bond); the atom's end groups: (OH); the atom's bonds to the solid: 3)", "what_changes": "the proton's relay", "here": "NH₃"}, {"series": "A molecule breaks one of a surface atom's bonds (the etchant: H₂O; the proton's relay: NH₃; the surface: Ge(100)-(2×1), with one H on each dimer atom; the site: 1; the atom's end groups: (OH); the atom's bonds to the solid: 3; the kind of bond: one to the solid)", "what_changes": "the bond", "here": "to *GeH (a dimer bond)"}, {"series": "A molecule breaks one of a surface atom's bonds (the etchant: H₂O; the proton's relay: NH₃; the atom's end groups: (OH); the atom's bonds to the solid: 3; the kind of bond: one to the solid)", "what_changes": "the surface and its site, and where an atom has unlike bonds the one that breaks", "here": "Ge(100)-(2×1), with one H on each dimer atom; site 1; (*Ge)₂(*GeH)Ge(OH); bond to *GeH (a dimer bond)"}, {"series": "A molecule breaks one of a surface atom's bonds (the etchant: H₂O; the proton's relay: NH₃; the surface: Ge(100)-(2×1), with one H on each dimer atom; the site: 1; the atom's end groups at first: (OH); the kind of bond: one to the solid; the earlier steps' gas: H₂O)", "what_changes": "the number of earlier steps on that atom, and where an atom has unlike bonds the one that breaks", "here": "0, (*Ge)₂(*GeH)Ge(OH), bond to *GeH (a dimer bond)"}], "method": {"slab": "The slab was cut from the bulk crystal, with 7 atomic layers and an H-capped back. The lowest 2 layers and their H are held. For this record DFT relaxed all but the 32 held atoms of the slab's 81 (Ge₅₆H₂₄O), in a periodic cell of 11.31 by 11.31 Å at 90° (1.28 nm²) that is 27.5 Å high. The cell's sides and the held atoms' places were set beforehand, with our DFT code, another plane-wave PAW code.", "dft": "Plane-wave PAW DFT in VASP 6.6.1, with a cutoff of 500 eV, a 2×2 mesh of k-points shifted from Γ by 0.5 and 0.5 of a step, Gaussian smearing of 0.01 eV and a dipole correction. Each gas is one molecule in a box, at the same cutoff. The PAW datasets are VASP's Ge_GW, Ge_d, H_GW, N_GW_new and O_GW_new, whose projectors are applied in real space on slabs. Of an element's two, the one with the d shell as valence is for its atoms in the bonds that the search named, those that leave, those bound to N, O or F before the step, and a gas's. Structures were converged on r²SCAN+rVV10's own forces, to 0.045 eV/Å unless a doubt says otherwise, by our optimiser, in which a learned potential only chooses the next point. Each energy is then a single point from a fresh start, with its total moment held at a whole number. Where a closed shell on a slab had orbitals that polarise easily, or a narrow gap, a start with opposed moments was tried too, and a triplet if that won, if the gap was narrow or, in r²SCAN+rVV10, if one atom had filled and empty levels close together. A molecule with a small gap was tried at other total moments. Other methods began from r²SCAN+rVV10's moments, and on a slab kept an open shell's total. The lowest state is given, and that search can miss a lower one. The values in HSE06-D3(BJ), rev-vdW-DF2 and RPBE are such single points on r²SCAN+rVV10's structures, and not those methods' own minima or saddles. RPBE has no dispersion term, so can put a state that dispersion binds, as it does a large adsorbed molecule, far too high. Short launches in RPBE start each run, seed its spins, and print the charges of r²SCAN+rVV10's orbitals, which they then hold still. Their energies and forces, of which VASP can warn, aren't used. HSE06's exact exchange is on VASP's coarser grid (PRECFOCK = Fast), which by an estimate puts about 1% of such cases off by 0.02 to 0.05 eV, or over 10% of a small value.", "search": "Paths were searched with the potential PET-MAD (PET-MAD-S 1.6, learned from r²SCAN without spin), with D3(BJ) added. From 1 choice of reacting atoms it relaxed 179 poses with the bonds half made, tried to climb from 26 of them to saddles, and drove the bonds from 16 other starts, and found 32 paths, repeats included. 6 of the lowest paths were then tried in DFT. The record gives one that runs downhill from the gas if there is one, and otherwise the lowest, preferring those without side reactions. Each saddle has a negative curvature in DFT, and was followed down on both sides. A lower path, or another reaction altogether, may exist. Any barrier between the gas and the path's start wasn't searched for in DFT. Beside those counts, a second search from 40 new starts, with another learned potential, offered DFT one further path. The lowest product was also sought by a second search, from new starts. Adsorbed forms were then sought again, by 236 relaxations on PET-MAD, this time also keeping those in which a proton passes to a base. DFT relaxed none of the new forms.", "clusters": "A value “on a cluster” is the slab's in HSE06-D3(BJ), plus the named method's less HSE06-D3(BJ)'s on H19Ge9NO2, which is cut from each structure around the reacting atoms, with H on its 12 cut bonds. A gas is its own cluster. Those runs are PySCF's, all-electron and scalar-relativistic (X2C), with density fitting and no counterpoise correction. The functionals are in x2c-TZVPPall with added diffuse functions, and the VV10 and rVV10 terms are evaluated on densities that were converged without them. Whatever the cluster leaves out, such as most of a molecule's binding by dispersion, stays the hybrid's. As a test of the cut, the change from r²SCAN+rVV10 to HSE06-D3(BJ) in the reaction energy differs by 0.00 eV between cluster and slab, or 1% of that value. In six steps of deposition, ωB97M-V's values on a cluster lay a mean 0.07 eV (6%) from its values on the whole slab in our DFT code, mostly binding more, and 0.19 eV (25%) for one adsorption.", "zero_point_terms": "They are harmonic, from the vibrations of 16 atoms at and around the reacting bonds, with all the others held. DFT's are from central differences of 0.03 Å, which soften the turning of an X–H, so that a free H₂'s or HF's reads up to about 200i cm⁻¹. "}, "known_errors": ["Where 17 saddles from the same search were set against experiments, mostly for small molecules on silicon and metals, r²SCAN+rVV10's energy from the gas was off by 0.38 eV on average (70% of their mean size), and too low in 16. Against seven measured activation energies of eliminations from silanes, halodisilanes and germanes in the gas, r²SCAN+rVV10 with zero-point terms was off by 0.18 eV on average (8%), and missed our mark on the changes between like reactions (0.28 eV off, or about 100% of their mean size). On those molecules ωB97M-V (7%) and CCSD(T) (5%) met our marks. The highest step of one atom's removal didn't predict the measured activation energies of eight whole etches of Si and SiO₂, and missed our mark. Three of those, all by halogens or their atoms, had a stage for which no path to a stable product was found, and the other five were off by 0.8 eV on average (about 80%). These checks, and any counts of repeated searches, are from calculations in our DFT code, another code. The quickest 26 of 28 steps that were searched afresh in both codes had the same sort of outcome, though in one a search found only a part of the path. Their r²SCAN+rVV10 barriers and other energies differed by a mean 0.018 eV (under 2%), and by at most 0.05 eV but for two reaction energies (0.13 and 0.28 eV), whose searches probably found different products. The other 2 weren't compared.", "In a random 44 steps with a whole barrier, a harder search from another seed moved that by a mean 0.04 eV (3%), and lowered no highest saddle by over 0.05 eV, but in two it found only a barrier 0.3 or 0.5 eV (5 or 48%) higher. Of eight with a partial or stray path, it lowered one by 1.05 eV (75% of those barriers' mean). Of 11 with no barrier, it gave a saddle in one. ", "Energies are electronic ones, extrapolated to no smearing, with no zero-point, thermal or entropy terms and no spin–orbit coupling. They hold for this slab and coverage, and the slab's size wasn't varied for this case.", "A lower adsorbed form may still lie nearby. "], "doubts": ["Some of these results are doubtful; see the notes after them."], "reacting_bonds": {"mechanism_searched": "The reacting Ge atom gains OH, and the Ge atom from which it parts gains H. The proton goes by way of NH₃, which takes it and gives up one of its own.", "site_and_mechanism": "by a relay", "bonds_to_form": ["Ge49–O82", "N85–H83", "Ge52–H86"], "bonds_to_break": ["O82–H83", "N85–H86", "Ge49–Ge52"]}, "outcome": "Three saddles were found on the path.", "values": [{"quantity": "barrier, for a part of the step", "definition": "The energy of saddle 3 less that of the adsorbed complex. It's the path's largest rise from a minimum to a later saddle. The path itself starts 0.27 eV above the latter, and no barrier between those two was calculated.", "eV": {"r²SCAN+rVV10": 0.93, "HSE06-D3(BJ)": 1.04, "rev-vdW-DF2": 0.91, "RPBE": 1.08, "ωB97M-V on a cluster": 1.1}, "agreement": "The slab's 3 methods with dispersion span 0.13 eV, or 14% of r²SCAN+rVV10's value.", "zero_point_term_to_add_eV": {"r²SCAN+rVV10": -0.13}}, {"quantity": "saddle's energy from the gas, for a part of the step", "definition": "The energy of saddle 3 less that of the reactants apart. It's negative where the saddle lies below the gas's level.", "eV": {"r²SCAN+rVV10": -0.09, "HSE06-D3(BJ)": 0.08, "rev-vdW-DF2": -0.05, "RPBE": 0.81, "ωB97M-V on a cluster": 0.19}, "agreement": "The slab's 3 methods with dispersion disagree on the sign, and span 0.17 eV. RPBE, without dispersion, has the opposite sign to r²SCAN+rVV10. ωB97M-V on a cluster has the opposite sign to r²SCAN+rVV10.", "zero_point_term_to_add_eV": {"r²SCAN+rVV10": 0.03}}, {"quantity": "reverse barrier, for a part of the step", "definition": "The energy of saddle 3 less that of the path's end. It's the largest such rise on the way back from the path's end.", "eV": {"r²SCAN+rVV10": 0.68, "HSE06-D3(BJ)": 0.73, "rev-vdW-DF2": 0.6, "RPBE": 0.68, "ωB97M-V on a cluster": 0.92}, "agreement": "The slab's 3 methods with dispersion span 0.13 eV, or 19% of r²SCAN+rVV10's value.", "zero_point_term_to_add_eV": {"r²SCAN+rVV10": -0.04}}, {"quantity": "adsorption energy", "definition": "The energy of the adsorbed complex less that of the reactants apart. It's negative where the gas binds, before it reacts. Only places near the reacting sites were searched.", "eV": {"r²SCAN+rVV10": -1.02, "HSE06-D3(BJ)": -0.96, "rev-vdW-DF2": -0.96, "RPBE": -0.27, "ωB97M-V on a cluster": -0.91}, "agreement": "The slab's 3 methods with dispersion agree on the sign, and span 0.06 eV, or 6% of r²SCAN+rVV10's value. RPBE, without dispersion, has the same sign as r²SCAN+rVV10.", "zero_point_term_to_add_eV": {"r²SCAN+rVV10": 0.16}}, {"quantity": "reaction energy", "definition": "The energy of the products apart less that of the reactants apart. It's negative where the step releases energy. The surface after was relaxed from this path's end, and may not be in its lowest form.", "eV": {"r²SCAN+rVV10": -0.27, "HSE06-D3(BJ)": -0.15, "rev-vdW-DF2": -0.16, "RPBE": 0.33, "ωB97M-V on a cluster": -0.29}, "agreement": "The slab's 3 methods with dispersion agree on the sign, and span 0.12 eV, or 44% of r²SCAN+rVV10's value. RPBE, without dispersion, has the opposite sign to r²SCAN+rVV10.", "zero_point_term_to_add_eV": {"r²SCAN+rVV10": -0.01}}, {"quantity": "reaction energy before anything leaves", "definition": "The energy of the path's end less that of the reactants apart.", "eV": {"r²SCAN+rVV10": -0.77, "HSE06-D3(BJ)": -0.65, "rev-vdW-DF2": -0.65, "RPBE": 0.13, "ωB97M-V on a cluster": -0.73}, "agreement": "The slab's 3 methods with dispersion agree on the sign, and span 0.12 eV, or 16% of r²SCAN+rVV10's value. RPBE, without dispersion, has the opposite sign to r²SCAN+rVV10.", "zero_point_term_to_add_eV": {"r²SCAN+rVV10": 0.07}}, {"quantity": "desorption energy of what leaves", "definition": "The energy of the products apart less that of the path's end. It includes the surface's relaxation afterwards, and no barrier to it was searched for.", "eV": {"r²SCAN+rVV10": 0.5, "HSE06-D3(BJ)": 0.5, "rev-vdW-DF2": 0.49, "RPBE": 0.2, "ωB97M-V on a cluster": 0.45}, "agreement": "The slab's 3 methods with dispersion agree on the sign, and span 0.01 eV, or 2% of r²SCAN+rVV10's value. RPBE, without dispersion, has the same sign as r²SCAN+rVV10.", "zero_point_term_to_add_eV": {"r²SCAN+rVV10": -0.08}}], "notes": ["Where two minima follow each other on the path, the saddle between them wasn't located. They can differ in conformation or in bonding.", "A separate search over sites and conformers found no product of this equation alone that lies more than 0.05 eV below this path's.", "No rate is given, since the barrier or the vibrations that were calculated don't support one."], "states": {"about": "All of these are r²SCAN+rVV10's, unless a key names another method. An atom's number is its place in the cell, and a bonded neighbour is any atom within about 1.3 times the sum of the covalent radii, which at a saddle can be a mere contact. Energies count from the surface before the step, with any arriving gas far away. An imaginary wavenumber is from DFT's curvature along a direction that the optimiser's model gave, so its size is roughly a lower limit. Stiff vibrations are the harmonic ones above 1300 cm⁻¹, of the atoms around the reacting bonds alone. A slab's gap and edges are those of the whole thin slab at its k-points, surface states and underside included, so they aren't the material's own. Those points omit Γ, so they can overstate even the slab's gap, and serve only to compare states. Where a molecule has no bound empty level, its LUMO is a state of its box. The dipole is the whole cell's, and is positive where its positive end is on top. Bader's charges are left out where their basins were doubtful, and on a slab with covalent bonds between like atoms, where their signs can mislead. Hirshfeld's are on another scale, and are usually several times smaller. ", "in_order": [{"state": "the surface before the step", "is": "a minimum", "lengths_Å": {"Ge49–Ge52": 2.51}, "stiff_vibrations_per_cm": [2048, 3786], "bonded_neighbours_Å": {"Ge49": "O80 1.80, Ge42 2.44, Ge41 2.46, Ge52 2.51", "Ge52": "H75 1.54, Ge44 2.44, Ge45 2.45, Ge49 2.51"}, "hirshfeld_charges_e": {"Ge49": 0.17, "Ge52": 0.05}, "gap_eV": {"r²SCAN+rVV10": 1.39, "HSE06-D3(BJ)": 1.75}, "band_edges_from_the_vacuum_eV": {"r²SCAN+rVV10": {"highest_filled": -4.93, "lowest_empty": -3.54}, "HSE06-D3(BJ)": {"highest_filled": -5.12, "lowest_empty": -3.37}}, "dipole_e_Å": -0.03}, {"state": "the first arriving gas", "is": "a molecule of H₂O", "lengths_Å": {"O82–H83": 0.96}, "stiff_vibrations_per_cm": [1629, 3778, 3882], "bonded_neighbours_Å": {"O82": "H83 0.96, H84 0.96", "H83": "O82 0.96"}, "hirshfeld_charges_e": {"O82": -0.31, "H83": 0.15}, "homo_lumo_gap_eV": {"r²SCAN+rVV10": 7.19, "HSE06-D3(BJ)": 7.95}}, {"state": "the second arriving gas", "is": "a molecule of NH₃", "lengths_Å": {"N85–H86": 1.01}, "stiff_vibrations_per_cm": [1663, 1665, 3449, 3570, 3574], "bonded_neighbours_Å": {"N85": "H87 1.01, H86 1.01, H88 1.01", "H86": "N85 1.01"}, "hirshfeld_charges_e": {"N85": -0.3, "H86": 0.1}, "homo_lumo_gap_eV": {"r²SCAN+rVV10": 6.21, "HSE06-D3(BJ)": 6.75}}, {"state": "the adsorbed complex", "is": "a minimum off the path, the lowest that was found with the gas whole, which may lie at another site", "energy_eV": -1.02, "lengths_Å": {"N85–H83": 3.22, "O82–H83": 0.98, "N85–H86": 1.01, "N85–H81": 1.75, "H83–O80": 1.79}, "bonded_neighbours_Å": {"O80": "H81 1.00, Ge49 1.80", "H81": "O80 1.00", "O82": "H84 0.96, H83 0.98", "H83": "O82 0.98", "N85": "H86 1.01, H87 1.02, H88 1.02", "H86": "N85 1.01"}, "hirshfeld_charges_e": {"O80": -0.3, "H81": 0.09, "O82": -0.29, "H83": 0.1, "N85": -0.21, "H86": 0.12}, "gap_eV": {"r²SCAN+rVV10": 1.4, "HSE06-D3(BJ)": 1.76}, "dipole_e_Å": 0.11}, {"state": "the path's start", "is": "a minimum", "energy_eV": -0.75, "lengths_Å": {"Ge49–O82": 3.28, "N85–H83": 1.81, "Ge52–H86": 6.07, "O82–H83": 0.99, "N85–H86": 1.01, "Ge49–Ge52": 2.51}}, {"state": "saddle 1", "is": "a saddle", "energy_eV": -0.23, "lengths_Å": {"Ge49–O82": 2.0, "N85–H83": 1.34, "Ge52–H86": 5.63, "O82–H83": 1.16, "N85–H86": 1.02, "Ge49–Ge52": 2.78}, "angles_deg": {"H83–O82–Ge49": 110, "Ge52–Ge49–O82": 82, "O82–H83–N85": 167, "H86–N85–H83": 114, "N85–H86–Ge52": 73, "Ge49–Ge52–H86": 41}, "imaginary_wavenumber_per_cm": 267, "bonded_neighbours_Å": {"Ge49": "O80 1.91, O82 2.00, Ge42 2.44, Ge41 2.46, Ge52 2.78", "Ge52": "H75 1.56, Ge44 2.45, Ge45 2.45, Ge49 2.78", "O82": "H84 0.97, H83 1.16, Ge49 2.00", "H83": "O82 1.16, N85 1.34", "N85": "H88 1.01, H86 1.02, H87 1.03, H83 1.34", "H86": "N85 1.02"}, "hirshfeld_charges_e": {"Ge49": 0.22, "Ge52": 0.0, "O82": -0.23, "H83": 0.1, "N85": -0.16, "H86": 0.12}, "gap_eV": {"r²SCAN+rVV10": 1.4, "HSE06-D3(BJ)": 1.75}, "dipole_e_Å": 0.59}, {"state": "intermediate 1", "is": "a minimum", "energy_eV": -0.83, "lengths_Å": {"Ge49–O82": 1.84, "N85–H83": 1.02, "Ge52–H86": 5.94, "O82–H83": 2.43, "N85–H86": 1.01, "Ge49–Ge52": 2.51}, "other_bonds_since_the_reactants": "O80–H87 formed, and Ge49–O80 and N85–H87 parted"}, {"state": "intermediate 2", "is": "a minimum", "energy_eV": -0.37, "lengths_Å": {"Ge49–O82": 1.91, "N85–H83": 1.45, "Ge52–H86": 5.33, "O82–H83": 1.1, "N85–H86": 1.02, "Ge49–Ge52": 3.98}}, {"state": "saddle 2", "is": "a saddle", "energy_eV": -0.29, "lengths_Å": {"Ge49–O82": 1.89, "N85–H83": 1.27, "Ge52–H86": 3.29, "O82–H83": 1.22, "N85–H86": 1.02, "Ge49–Ge52": 4.1}, "angles_deg": {"H83–O82–Ge49": 118, "Ge52–Ge49–O82": 49, "O82–H83–N85": 171, "H86–N85–H83": 106, "N85–H86–Ge52": 120, "Ge49–Ge52–H86": 69}, "imaginary_wavenumber_per_cm": 253, "bonded_neighbours_Å": {"Ge49": "O80 1.79, O82 1.89, Ge42 2.44, Ge41 2.44", "Ge52": "H75 1.57, Ge44 2.47, Ge45 2.48", "O82": "H84 1.01, H83 1.22, Ge49 1.89", "H83": "O82 1.22, N85 1.27", "N85": "H88 1.01, H86 1.02, H87 1.02, H83 1.27", "H86": "N85 1.02"}, "hirshfeld_charges_e": {"Ge49": 0.3, "Ge52": -0.08, "O82": -0.23, "H83": 0.1, "N85": -0.12, "H86": 0.13}, "gap_eV": {"r²SCAN+rVV10": 1.44, "HSE06-D3(BJ)": 1.8}, "dipole_e_Å": 0.66}, {"state": "intermediate 3", "is": "a minimum", "energy_eV": -0.3, "lengths_Å": {"Ge49–O82": 1.86, "N85–H83": 1.13, "Ge52–H86": 2.88, "O82–H83": 1.43, "N85–H86": 1.03, "Ge49–Ge52": 4.15}}, {"state": "saddle 3", "is": "a saddle", "energy_eV": -0.09, "lengths_Å": {"Ge49–O82": 1.82, "N85–H83": 1.02, "Ge52–H86": 1.78, "O82–H83": 1.96, "N85–H86": 1.4, "Ge49–Ge52": 4.26}, "angles_deg": {"H83–O82–Ge49": 132, "Ge52–Ge49–O82": 54, "O82–H83–N85": 136, "H86–N85–H83": 100, "N85–H86–Ge52": 167, "Ge49–Ge52–H86": 69}, "imaginary_wavenumber_per_cm": 828, "stiff_vibrations_per_cm": [1618, 1647, 1985, 3328, 3481, 3569, 3642, 3772], "bonded_neighbours_Å": {"Ge49": "O80 1.80, O82 1.82, Ge41 2.44, Ge42 2.44", "Ge52": "H75 1.56, H86 1.78, Ge45 2.46, Ge44 2.47", "O82": "H84 0.97, Ge49 1.82", "H83": "N85 1.02", "N85": "H88 1.01, H87 1.02, H83 1.02", "H86": "Ge52 1.78"}, "hirshfeld_charges_e": {"Ge49": 0.3, "Ge52": 0.0, "O82": -0.3, "H83": 0.11, "N85": -0.15, "H86": 0.01}, "gap_eV": {"r²SCAN+rVV10": 1.45, "HSE06-D3(BJ)": 1.81}, "dipole_e_Å": 0.53}, {"state": "the path's end", "is": "a minimum", "energy_eV": -0.77, "lengths_Å": {"Ge49–O82": 1.77, "N85–H83": 1.01, "Ge52–H86": 1.53, "O82–H83": 3.36, "N85–H86": 3.02, "Ge49–Ge52": 4.32}, "bonded_neighbours_Å": {"Ge49": "O82 1.77, O80 1.81, Ge41 2.43, Ge42 2.45", "Ge52": "H86 1.53, H75 1.54, Ge45 2.44, Ge44 2.44", "O82": "H84 0.99, Ge49 1.77", "H83": "N85 1.01", "N85": "H83 1.01, H88 1.01, H87 1.02", "H86": "Ge52 1.53"}, "hirshfeld_charges_e": {"Ge49": 0.3, "Ge52": 0.1, "O82": -0.33, "H83": 0.12, "N85": -0.21, "H86": -0.06}, "gap_eV": {"r²SCAN+rVV10": 1.46, "HSE06-D3(BJ)": 1.83}, "dipole_e_Å": 0.35}, {"state": "the surface after the step", "is": "a minimum", "lengths_Å": {"Ge49–O82": 1.8, "Ge52–H86": 1.53, "Ge49–Ge52": 4.35}, "stiff_vibrations_per_cm": [2058, 2140, 3764, 3778], "bonded_neighbours_Å": {"Ge49": "O82 1.80, O80 1.81, Ge41 2.44, Ge42 2.44", "Ge52": "H86 1.53, H75 1.54, Ge45 2.44, Ge44 2.44", "O82": "H84 0.96, Ge49 1.80", "H86": "Ge52 1.53"}, "hirshfeld_charges_e": {"Ge49": 0.3, "Ge52": 0.11, "O82": -0.31, "H86": -0.06}, "gap_eV": {"r²SCAN+rVV10": 1.47, "HSE06-D3(BJ)": 1.83}, "band_edges_from_the_vacuum_eV": {"r²SCAN+rVV10": {"highest_filled": -4.79, "lowest_empty": -3.33}, "HSE06-D3(BJ)": {"highest_filled": -4.98, "lowest_empty": -3.15}}, "dipole_e_Å": 0.06}, {"state": "the leaving gas", "is": "a molecule of NH₃", "lengths_Å": {"N85–H83": 1.01}, "stiff_vibrations_per_cm": [1666, 1666, 3450, 3571, 3574], "bonded_neighbours_Å": {"H83": "N85 1.01", "N85": "H87 1.01, H83 1.01, H88 1.01"}, "hirshfeld_charges_e": {"H83": 0.1, "N85": -0.3}, "homo_lumo_gap_eV": {"r²SCAN+rVV10": 6.2, "HSE06-D3(BJ)": 6.76}}]}, "structures": {"about": "Positions in Å of the reacting groups and the atoms that hold them, with the vacuum along +z. The minima and saddles are r²SCAN+rVV10's. The slab is periodic in its plane, so two bonded atoms may be printed a cell apart.", "the path's start": "Ge41 4.32 4.15 13.98; Ge42 7.16 7.01 14.07; Ge44 7.01 1.50 14.02; Ge45 9.81 4.32 14.06; Ge49 6.17 5.11 15.26; Ge52 7.96 3.34 15.33; H75 8.30 2.90 16.76; O80 5.51 5.57 16.90; O82 8.51 5.59 17.52; H83 8.01 6.26 18.05; H84 9.41 5.60 17.87; N85 6.83 7.40 18.79; H86 6.84 8.38 18.53; H87 6.09 6.95 18.25; H88 6.58 7.36 19.77", "saddle 1": "Ge41 4.29 4.11 14.00; Ge42 7.18 7.04 13.99; Ge44 7.03 1.51 14.07; Ge45 9.79 4.28 14.06; Ge49 5.91 5.43 15.32; Ge52 7.86 3.45 15.32; H75 8.39 2.95 16.71; O80 4.61 6.73 15.83; O82 6.32 5.45 17.28; H83 6.29 6.54 17.69; H84 7.15 4.99 17.46; N85 6.06 7.84 17.93; H86 6.84 8.44 17.70; H87 5.32 7.96 17.23; H88 5.70 8.09 18.85", "saddle 2": "Ge41 4.23 4.14 13.99; Ge42 7.16 7.07 13.99; Ge44 7.10 1.53 14.09; Ge45 9.77 4.20 14.09; Ge49 5.57 5.73 15.27; Ge52 8.45 2.84 15.69; H75 9.54 1.73 15.89; O80 4.62 6.97 16.14; O82 6.27 4.87 16.80; H83 7.13 5.46 17.44; H84 6.80 4.06 16.54; N85 8.14 5.92 18.06; H86 8.93 5.33 17.78; H87 8.35 6.88 17.78; H88 8.04 5.88 19.07", "saddle 3": "Ge41 4.23 4.16 13.98; Ge42 7.16 7.05 14.01; Ge44 7.05 1.51 14.08; Ge45 9.82 4.24 14.03; Ge49 5.56 5.72 15.30; Ge52 8.60 2.74 15.55; H75 9.68 1.63 15.70; O80 4.53 7.00 16.04; O82 6.14 4.91 16.82; H83 7.74 5.17 17.92; H84 6.44 4.01 16.61; N85 8.63 4.68 18.05; H86 8.52 3.71 17.05; H87 9.42 5.29 17.85; H88 8.71 4.31 18.99", "the path's end": "Ge41 4.25 4.17 14.00; Ge42 7.15 7.04 14.03; Ge44 7.02 1.46 14.04; Ge45 9.86 4.29 14.02; Ge49 5.57 5.71 15.34; Ge52 8.65 2.67 15.38; H75 9.72 1.63 15.76; O80 4.46 7.01 15.95; O82 6.09 4.84 16.79; H83 8.23 6.80 18.49; H84 6.87 5.25 17.26; N85 8.25 5.82 18.25; H86 8.08 3.24 16.68; H87 9.16 5.63 17.84; H88 8.20 5.30 19.12"}, "notes_on_the_results": {"doubts": ["Ge49–Ge52 parted between intermediate 1 and intermediate 2, where no saddle was located, so the saddles given are those of other parts of the step.", "Intermediate 2 lies 0.46 eV above intermediate 1. No path up to it was converged, so a higher saddle may lie there.", "By intermediate 1, O80–H87 formed, and Ge49–O80 and N85–H87 parted too. The equation doesn't show that, and the energies include it."]}, "run_times": ["relaxations with the learned potential PET-MAD and D3(BJ) (81 atoms): 99 s on 8 vCPUs (AMD EPYC).", "search for the step's paths with the learned potential PET-MAD and D3(BJ) (88 atoms): 5,731 s on 16 vCPUs (AMD EPYC).", "starts for a second search with the learned potential PET-MAD and D3(BJ) (88 atoms): 294 s on 8 vCPUs (AMD EPYC).", "searches for saddles and their ends with a learned potential, and not DFT (88 atoms): 110 s on one shared H100.", "single points on a second search's paths with the learned potential PET-MAD and D3(BJ) (88 atoms): 62 s on 4 vCPUs (Intel Xeon).", "search for the lowest product with the learned potential PET-MAD and D3(BJ), 2 runs (84 to 88 atoms): 311 to 434 s each on 16 vCPUs (AMD EPYC, Intel Xeon).", "first guesses at the step's saddles with the learned potential PET-MAD and D3(BJ) (84 atoms): 282 s on 16 vCPUs (AMD EPYC).", "relaxations with a learned potential, and not DFT (84 atoms): 42 s on one shared H100.", "checks of the proposed structures with the learned potential PET-MAD and D3(BJ) (84 atoms): 18 s on 8 vCPUs (AMD EPYC).", "search for adsorbed complexes with the learned potential PET-MAD and D3(BJ), 2 runs (88 atoms): 355 to 618 s each on 16 vCPUs (AMD EPYC, Intel Xeon).", "single points of a molecule or a capped cluster in HSE06-D3(BJ), ωB97M-V, r²SCAN+rVV10, in a triple-zeta basis, in PySCF (24 atoms): 334 s on 16 vCPUs (AMD EPYC).", "single points of a molecule or a capped cluster in HSE06-D3(BJ), ωB97M-V, r²SCAN+rVV10, in a triple-zeta basis, in PySCF, 3 runs (3 to 4 atoms): 11 to 16 s each on 8 vCPUs (AMD EPYC, Intel Xeon).", "single points of a molecule or a capped cluster in HSE06-D3(BJ), ωB97M-V, r²SCAN+rVV10, in a triple-zeta basis, in PySCF, 6 runs (27 to 31 atoms): 259 to 387 s each on 32 vCPUs (AMD EPYC, Intel Xeon)."]}